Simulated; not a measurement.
{"formula": "Zr2O(AsO4)2", "space_group": "Cmce", "property": "spin–orbit splittings at the band edges", "method": {"name": "r²SCAN with spin–orbit coupling", "program": "dft", "known_error": "In our tests on 11 semiconductors with no atom heavier than tellurium, r²SCAN's split-off energies were typically 5% under the measured ones (in Carrier and Wei, arXiv:cond-mat/0403409), while its gaps are usually too narrow, and its spin splittings have had only one test against measurement (Sakano et al., arXiv:1205.3005)."}, "notes": ["The bands, and so the gap, were made self-consistent with spin–orbit coupling, with no atom moved.", "The crystal has an inversion, which with time reversal keeps every level twofold, so no band's spins are split.", "The remaining notes are on the crystal's structure and ground state.", "The gap in r²SCAN is typically 20 to 30% too narrow, by our tests."], "values": {"r²SCAN_gap_without_the_coupling_eV": 4.99, "r²SCAN_gap_with_the_coupling_eV": 4.99, "valence_top_at": "Γ", "conduction_bottom_at": "Γ", "valence_spin_splitting_meV": 0, "valence_spin_splitting_coefficient_α_eV_Å": 0, "conduction_spin_splitting_meV": 0, "conduction_spin_splitting_coefficient_α_eV_Å": 0}, "structure": {"cell": {"a": 6.774, "b": 8.989, "c": 12.305}, "sites": [["Zr", "8f", 0, 0.2017, 0.0574], ["As", "8f", 0, 0.1012, 0.3503], ["O", "4a", 0, 0, 0], ["O", "8f", 0, 0.0777, 0.6198], ["O", "8f", 0, 0.1259, 0.2173], ["O", "16g", 0.1808, 0.1968, 0.4174]], "relaxed_in": "r²SCAN", "starting_structure": "a guess, made by putting other elements into another crystal's structure, and relaxing or resizing it with learned potentials"}, "ground_state": {"method": "r²SCAN", "program": "dft", "energy_above_hull_meV_per_atom": 8, "magnetic_order": "none"}, "notes_on_the_results": {"notes": ["Without the coupling, neither edge is a threefold level that lies clear of the other bands, so no split-off energy is given.", "The remaining notes are on the crystal's structure and ground state.", "The crystal lies 8 meV per atom above another structure of this formula, one built by analogy with a form of Zr₂P₂O₉, in space group C2/m."]}, "run_times": {"this_property": ["r²SCAN+SOC single point with band energies (26 atoms, 32 k-points, with a search for the band edges over many further k-points): 20 s on 16 vCPUs (AMD EPYC)."]}}